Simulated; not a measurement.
{"series": "The residual resistivity of TiN (rock salt) with defects, about 6 for each 100 of all the crystal's sites", "what_changes": "the defect", "about": "These values are gathered from the members' own records, and the series may have further members that aren't given here. A pair of members is compared in the methods that have both. The methods disagree on it if two put it in opposite orders, each by more than any stated margin, and it's otherwise too close to tell if one is within that margin. Signs are counted likewise. A percentage is null where the mean size is within the margin. Agreement between methods doesn't show that they're right.", "quantities": [{"quantity": "the residual resistivity, in µΩ·cm", "methods_and_checks": ["The Kubo–Greenwood formula on plane-wave DFT in VASP, with our own extrapolation from an added scattering rate η to none, in three random supercells of about 200 sites, with their atoms at rest after relaxations by a learned potential and then PBEsol. The cells' scatter leaves a value unsure by several per cent or more, in all the methods alike, so close members' order is unsure. We didn't calculate whether a crystal would hold so much disorder. We compared about 680 of our results with about 3 defects for each 100 sites, in PBEsol, with the dilute limit by another method and program, which they needn't match exactly. In hosts with ample carriers, about 530 defects with no spin gave a median of 0.99 times that limit, with four fifths between 0.78 and 1.22 times, and all between 0.3 and 2.5. Another 70 weak scatterers, whose limit is under 5 µΩ·cm, gave 0.8 to 2.3 times, and 34 that were run with spin 0.2 to 1.9. In semimetals and other hosts with few carriers, 46 gave 0.1 to 3.3 times. That leaves out the cases that we call unresolved and ten whose guests lay in another place, and no larger amount was compared. The functionals share these errors, so their spread is no bound on them. This method narrowly passed its lab check on crystals. r²SCAN (or PBEsol, for three with moments) was off by a factor of 1.32 on average, where our limit for passing is 1.35, against the measured residual resistivities of 21 crystals with 2 to 26% of vacancies or solutes. It gave 0.6 to 1.3 times the measured value, but 3.5 times for one nitride whose perfect crystal is unstable. It put in the right order all ten pairs that differ only in amount, and whose measured values differ by over 20%. None had interstitials or exchanged atoms, and none was of NiAl, TiN, Ru, Mo, Rh or Ir."], "members": [{"member": "Al on sites of Ti", "r²SCAN": 26.8, "PBEsol": 26.4, "LDA": 26.5}, {"member": "C on sites of N", "r²SCAN": 3.7, "PBEsol": 3.7, "LDA": 3.7}, {"member": "Cl on sites of N", "r²SCAN": 56.8, "PBEsol": 55.0, "LDA": 55.1}, {"member": "H on sites of N", "r²SCAN": 67.7, "PBEsol": 68.4, "LDA": 68.7}, {"member": "O on sites of N", "r²SCAN": 24.2, "PBEsol": 23.0, "LDA": 23.0}, {"member": "Si on sites of Ti", "r²SCAN": 55.8, "PBEsol": 55.8, "LDA": 56.1}, {"member": "vacancies on sites of N", "r²SCAN": 78.1, "PBEsol": 77.8, "LDA": 77.8}, {"member": "vacancies on sites of Ti", "r²SCAN": 64.4, "PBEsol": 62.1, "LDA": 62.0}], "agreement": {"margin": 2.0, "all methods": {"on_each_member's_sign": {"agree": 8, "disagree": 0}, "on_each_pair's_order": {"agree": 27, "disagree": 0, "too_close_to_tell": 1}}, "PBEsol against r²SCAN": {"on_each_member's_sign": {"agree": 8, "disagree": 0}, "on_each_pair's_order": {"agree": 27, "disagree": 0, "too_close_to_tell": 1}, "mean_difference": -0.662, "mean_absolute_difference_as_percent_of_the_mean_size": 1.8, "mean_absolute_difference_in_changes_between_members_as_percent_of_their_mean_size": 4.0}, "LDA against r²SCAN": {"on_each_member's_sign": {"agree": 8, "disagree": 0}, "on_each_pair's_order": {"agree": 27, "disagree": 0, "too_close_to_tell": 1}, "mean_difference": -0.575, "mean_absolute_difference_as_percent_of_the_mean_size": 1.9, "mean_absolute_difference_in_changes_between_members_as_percent_of_their_mean_size": 4.4}}}]}